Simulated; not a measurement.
{"material": "amorphous Y₀.₆Er₀.₄O₁.₅ on 4H-SiC", "family": "amorphous insulators on GaN and silicon carbide", "design": {"channel": "4H-SiC", "host": "Y", "guest": "Er", "share": 0.4, "nitrogen": 0}, "what": "band alignment of amorphous Y₀.₆Er₀.₄O₁.₅ on 4H-SiC(0001)", "method": "The line-up is the mean of 10 stacks in r²SCAN, and the insulator's edges are the median of 6 vibrating cells in dielectric-dependent PBE0. All were quenched with the learned potential PET-MAD. The channel's edges are HSE06's, with spin–orbit coupling. The code is our DFT code, but for the channel's lattice and spin–orbit shift and the permittivity, which are VASP's. The interfaces are abrupt, with no interlayer. A stack has a gap if r²SCAN gives it over 0.3 eV at its one k-point. The others are averaged in, and the barriers are unsound if they are the majority. The optical permittivity is from r²SCAN in VASP.", "check_against_measurements": {"summary": "Barriers for holes were compared with 18 photoemission values from three groups, mostly of simple oxides on GaN. A change of insulator within one group's values was 0.63 eV off, against 1.03 eV for predicting no change, but among the metal oxides alone it was hardly better than predicting no change. Barriers for electrons failed the same check (1.6 eV off, no better than no change), and oxynitrides, the interface's own dipole and the other properties are unchecked.", "properties": {"barrier for holes": {"bar": "missed, with an error in a change of 0.63 eV, where 0.5 was allowed and predicting no change gives 1.03", "least_change_taken_as_resolved": "0.65 eV"}}, "failed": {"barrier for electrons": "an error in a change of 1.63 eV, against a bar of 0.50 and 1.60 for predicting no change"}}, "known_limit": "Against 12 measured cases on GaN and SiC, ten of this method's conduction edges were within about 0.8 eV, as often high as low. MgO's was about 3 eV too low, and that of an oxide of Al and Ti 1.5 eV too high. So a change in the barrier for electrons between insulators was no better than predicting none. Where our DFT code holds a lanthanide's 4f shell in the core, it uses pslibrary's PAW files with an added f projector. That projector was set by agreement with VASP, so a repeat in VASP isn't wholly independent.", "caveats": ["The learned potential treated Er as Y. DFT has Er with its 4f shell in the core, so the edges leave out any 4f levels.", "By our own rule, a cell is partly crystallised if its cations' strongest Bragg peak is over half a perfect crystal's. Glassy ones have 0.15 to 0.4 of it, and some lie between.", "The hybrid's gaps of these glasses can miss those of real films by about 2 eV either way. Silica's is 9.9 eV against a measured 8.9 (Afanas'ev and Stesmans, 2000), and MgO's barriers on GaN are 2.3 eV for holes and 0.1 for electrons, against a measured 1.2 and 2.8 (Supardan and colleagues, 2019)."], "percent_of_stacks_with_a_gap": 100.0, "channel_gap_ev": 3.137, "values": {"electron_barrier_ev": -0.072, "hole_barrier_ev": 2.541, "insulator_gap_ev": 5.606, "density_g_cm3": 6.437, "optical_permittivity": 3.768}, "standard_errors_of_sampling": {"electron_barrier_ev": 0.105, "hole_barrier_ev": 0.099, "insulator_gap_ev": 0.099, "density_g_cm3": 0.046, "optical_permittivity": 0.022}, "partly_crystallised_but_counted_with_the_rest": {"stacks": "3 of 10", "cells_of_the_glass": "3 of 6"}, "definitions": "The barrier for holes is the channel's valence edge less the insulator's, and that for electrons is the insulator's conduction edge less the channel's. By our own rule, the glass's valence edge passes over one filled level for every 20 anions, which in oxides usually puts it 0.2 to 0.7 eV under the highest, and with nitrogen can put it further. Its conduction edge passes over up to as many empty levels that are spread over fewer than ten atoms.", "run_times": ["r²SCAN and HSE06 on the channel's crystal in our DFT code (8 atoms): 8 s on 16 vCPUs (Intel Xeon).", "melt, quench and vibrations of the glass with PET-MAD, 6 runs (100 atoms): 2,174 to 2,250 s each on 4 vCPUs (AMD EPYC).", "r²SCAN relaxation of the glass in our DFT code, 6 runs (100 atoms): 109 to 441 s each on 16 vCPUs (AMD EPYC, Intel Xeon).", "levels of the glass in our DFT code, once with HSE06 and twice with dielectric-dependent PBE0, 6 runs (100 atoms): 219 to 550 s each on 16 vCPUs (AMD EPYC, Intel Xeon).", "melt and quench of the insulator on the channel with PET-MAD, 10 runs (275 atoms): 1,097 to 1,901 s each on 16 vCPUs (AMD EPYC).", "r²SCAN relaxation of the stack in our DFT code, 10 runs (371 atoms): 207 to 503 s each on 16 vCPUs (AMD EPYC, Intel Xeon)."]}